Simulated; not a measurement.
{"formula": "RbAuPaTe3", "space_group": "Cmcm", "property": "refractive index and optical absorption", "method": {"name": "r²SCAN+rVV10 by independent particles, moved to HSE06's gap, without excitons, local fields, phonons or spin–orbit coupling", "program": "dft", "known_error": "We have no test on magnets, and in our tests on 54 other crystals with direct gaps over 1.2 eV, it missed the refractive index measured below the gap by 3% on average."}, "notes": ["Spin–orbit coupling, which is left out, splits a partly filled f shell, and may change the gap and this spectrum markedly.", "The onsets share the error of HSE06's gap. We have no test on such magnets, and in our tests on four magnetic dioxides of actinides HSE06 missed the measured gap by 0.3 eV on average.", "The remaining notes are on the crystal's structure and ground state.", "Few compounds of Pa have been made, so a missing competing phase is likelier than usual.", "A partly filled 5f shell has several states in r²SCAN, and a calculation can end in one that is up to 0.1 eV per atom above the lowest, with another gap and another ranking of the magnetic orders.", "With moments on an open 5f shell, the gap in r²SCAN+rVV10 was typically one to two thirds of HSE06's in our tests, both without spin–orbit coupling, which may narrow them.", "With spin–orbit coupling a gap in r²SCAN+rVV10 is usually too narrow, so it needn't be nearer the real one than the gap without.", "r²SCAN+rVV10 can choose the wrong magnetic order, or give one to a crystal that really has none."], "caution": "Some of these results are doubtful; see the notes after them.", "values": {"refractive_index_at_long_wavelengths": 2.7, "electronic_permittivity": 7.28, "refractive_index_at_589_nm": 3.0, "refractive_index_at_589_nm_by_polarisation": {"along a": 3.04, "along b": 2.76, "along c": 3.19}, "birefringence_at_long_wavelengths": 0.273, "birefringence_at_589_nm": 0.433, "abbe_number": null, "onset_of_direct_absorption_at_1_per_μm_eV": 1.78, "onset_above_band_gap_eV": 0.1, "onset_of_direct_absorption_at_10_per_μm_eV": 2.89, "direct_absorption_at_589_nm_per_μm": 1.7, "efficiency_of_an_ideal_solar_cell_0.5_μm_thick_by_direct_absorption_percent": 20.9}, "structure": {"cell": {"a": 4.435, "b": 15.92, "c": 11.471}, "sites": [["Rb", "4c", 0, 0.2469, 0.25], ["Au", "4c", 0, 0.5367, 0.25], ["Pa", "4a", 0, 0, 0], ["Te", "4c", 0, 0.9285, 0.25], ["Te", "8f", 0, 0.3676, 0.5501]], "relaxed_in": "r²SCAN+rVV10", "starting_structure": "a guess, made by putting other elements into another crystal's structure, and relaxing or resizing it with learned potentials"}, "ground_state": {"method": "r²SCAN+rVV10", "program": "dft", "energy_above_hull_meV_per_atom": 0, "magnetic_order": "antiferromagnetic"}, "notes_on_the_results": {"notes": ["Every transition is moved up by 0.92 eV, which makes the least direct gap 1.70 eV, as in HSE06. The band gap in HSE06 is 1.67 eV, and without phonons nothing is absorbed between the two.", "The transition across r²SCAN+rVV10's least direct gap is forbidden or nearly so: its Kane energy 2|p|²/m is under 0.01 eV. The first transition at that point whose mean Kane energy is 1 eV or more lies 2.02 eV higher.", "Some polarisation reaches 1 per μm at 1.71 eV, and at 2.40 eV all of them do, a spread of 0.69 eV. By axis, it is first reached at 1.82 eV along a, 2.35 eV along b and 1.71 eV along c. In between, the strongest absorption falls back to 0.59 per μm, at 2.20 eV.", "Up to 9 eV, the mean ε₂, smoothed by 0.1 eV, has peaks of 0.43 at 1.9 eV, 9.6 at 3.7 eV, 9.9 at 4.3 eV and 8.1 at 6.7 eV.", "Light of 589 nm lies above the direct gap, so the index there is the real part of a complex one, which we haven't tested and which can change fast with the wavelength. The mean index rises by 0.2778 from 656 to 486 nm, for an Abbe number of 7.2, which doesn't count, since the crystal absorbs at or near those wavelengths.", "Sunlight (AM1.5G) offers 23.3 mA/cm² above the band gap of 1.67 eV, of which a film 500 nm thick on a mirror, with no reflection at its front, absorbs 16.6. With only the radiative loss of a perfect absorber with that gap, a film's efficiency would be 20.9%. That is as uncertain as the absorption near the edge.", "The shift exceeds the gap that it corrects, so the strength of the absorption near the edge is uncertain. Where that absorption is strong, the index is uncertain too, even at long wavelengths. In a magnet one shift for all transitions is crude, and those within an ion's own shell, which colour many such crystals, are missing. Its magnetic order, with its orbitals, has less symmetry than the given structure, and so adds to any difference between polarisations. Domains, or warmth, would average that part out. With Pa, spin–orbit coupling could lower the edge by anything from almost nothing to about 1.2 eV, and no value from this spectrum is corrected for that. If p, d or f levels of Au, Pa and Te form a band edge, spin–orbit coupling mixes them, which can brighten a weak or forbidden transition, though not one that parity forbids, and can shrink the spread between polarisations. r²SCAN+rVV10 misplaces the f levels of Pa, so the transitions from or to them are unreliable.", "The remaining notes are on the crystal's structure and ground state.", "The ground state's moments on protactinium are the spins alone, without the orbital moments that spin–orbit coupling brings. The real moments on protactinium, and their order, may be quite different, or they may vanish.", "The ground state's band edges weren't searched for again with spin–orbit coupling, so its gap with that may be too wide."]}, "run_times": {"this_property": ["HSE06 single point with band energies, with its SCF unconverged, 2 runs (24 atoms, 8 k-points, bands at 6 k-points, spin-polarised): 4.8 to 6.8 min each on 32 vCPUs (Intel Xeon).", "PBEsol+U single point, 2 runs (24 atoms, 4 k-points, spin-polarised): 35 s to 23 min each on 4 vCPUs (Intel Xeon).", "PBEsol+U search for the lowest filling of the orbitals (24 atoms, 4 k-points, spin-polarised, light settings): 16 min on 4 vCPUs (Intel Xeon).", "HSE06 single point with band energies (24 atoms, 8 k-points, bands at 6 k-points, spin-polarised): 24 min on 32 vCPUs (Intel Xeon).", "r²SCAN+rVV10 single point with independent-particle optics, 2 runs (24 atoms, 60 k-points, spin-polarised): 14 min (1 k-point for the optics, 88 empty bands) and 2.4 h (187 empty bands, k·p interpolation between the k-points) on 16 vCPUs (Intel Xeon).", "Together these used 64 vCPU-hours."]}}